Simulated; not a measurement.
{"formula": "K3Pr2HoTe6", "space_group": "C2/m", "property": "Bader charges", "method": {"name": "r²SCAN+rVV10, with Bader's analysis of the density", "program": "our DFT code", "known_error": "In our tests on ten compounds of lanthanides with 4f in the core, our DFT code's charge on the lanthanide was 0.03 to 0.08 e higher than VASP's, and no other element's differed by more."}, "notes": ["A Bader charge is not an oxidation state: in a salt it's usually smaller, and in an alloy it also counts how the atoms share the space.", "Our own script averages the atoms' charges, and gives any maximum of the density on a bond between two like atoms of a non-metal or metalloid to those atoms.", "The values leave out spin–orbit coupling.", "The remaining notes are on the crystal's structure and ground state.", "Pr and Ho are calculated as trivalent, with their 4f electrons held in the core, so those moments and levels are left out. Their PAW files are pslibrary's, regenerated with an added f projector that was set by agreement with VASP.", "The gap in r²SCAN+rVV10 is typically 20 to 30% too narrow, by our tests.", "With spin–orbit coupling a gap in r²SCAN+rVV10 is usually too narrow, so it needn't be nearer the real one than the gap without.", "The ground state's values with spin–orbit coupling are our DFT code's without it, plus the changes that VASP finds in r²SCAN, since our DFT code can't add it with our PAW files that hold 4f electrons in the core."], "caution": "The crystal's structure or ground state is in some doubt; see the notes after the results.", "values": {"mean_charges_e": {"K": 0.79, "Pr": 1.79, "Ho": 1.81, "Te": -1.3}, "mean_basin_volumes_Å3": {"K": 22.3, "Pr": 22.2, "Ho": 17.7, "Te": 51.4}}, "structure": {"cell": {"a": 7.892, "b": 13.671, "c": 8.526, "beta": 108}, "sites": [["K", "2a", 0, 0, 0], ["K", "4g", 0, 0.3299, 0], ["Pr", "4h", 0, 0.1662, 0.5], ["Ho", "2d", 0, 0.5, 0.5], ["Te", "4i", 0.2499, 0, 0.7175], ["Te", "8j", 0.2335, 0.3385, 0.7163]], "relaxed_in": "r²SCAN+rVV10", "starting_structure": "a calculated one from the Alexandria database"}, "ground_state": {"method": "r²SCAN+rVV10", "program": "our DFT code", "energy_above_hull_meV_per_atom": 4, "magnetic_order_without_4f_moments": "none"}, "notes_on_the_results": {"notes": ["The remaining notes are on the crystal's structure and ground state.", "The ground state's band edges weren't searched for again with spin–orbit coupling, so its gap with that may be too wide."]}, "run_times": {"this_property": ["Our DFT code, r²SCAN+rVV10 single point with Bader charges (12 atoms, 100 k-points): 20 s on 16 vCPUs (Intel Xeon)."]}}